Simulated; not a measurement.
{"material": "P4/mmm MnPt(110) on P6₃/mmc C(0001)", "family": "joints between two conductors", "design": {"substrate": "C P6_3/mmc", "film": "MnPt", "fit": 1}, "method": "One abrupt interface between two stoichiometric slabs in vacuum, at 0 K, with the film strained to the substrate. Indices are on the axes of each space group's standard setting. Each crystal was relaxed beforehand in r²SCAN+rVV10 in VASP. The learned potential PET-MAD ranked its faces and endings, and with D3 chose the arrangement, and but for magnetic metals and some other magnets set the film's thinning and inner displacements and each slab's far face, which DFT holds as they are. r²SCAN+rVV10 in our DFT code (PAW, 480 eV, dipole correction) relaxed up to 6 Å on each side of the interface, and the same atoms of each slab alone, for up to three pairs of endings. The values are those of the pair with the highest work of separation less the cost of its two cuts, which is the potential's less what the bare slabs gain in DFT.", "check_against_measurements": {"summary": "The works were compared with published values for 30 pairs. The 6 pairs of solid elements, whose values rest on estimated surface energies, were 0.27 J/m² off (root mean square), but the 24 of a metal on a carbide, nitride or boride, mostly measured as liquid drops and then raised by 28% (the median by which the solid metals' calculated surface energies exceed their liquids' measured surface tensions), were 1.3 J/m² too high on average, and their differences hardly beat predicting none (1.15 against 1.26 J/m²). The work functions of 41 faces, nearly all of elements, were 0.31 eV off, and 0.11 eV too low on average. Works between other compounds, and the distance, are unchecked. About a fifth of the library was added after this comparison: most of its magnets, ordered alloys and semimetals, every crystal of over 24 atoms, and those with Pr, Nd or a noble gas.", "properties": {"work of separation": {"bar": "missed, with an error in a change of 1.18 J/m², against a bar of 0.45 and 1.44 for predicting no change", "least_change_taken_as_resolved": "1.45 J/m²"}, "contact potential": {"bar": "missed, with an error in a change of 0.41 eV, against a bar of 0.30 and 0.82 for predicting no change", "least_change_taken_as_resolved": "0.45 eV"}}}, "warnings": ["r²SCAN often makes a magnetic metal's moments too large, as it may MnPt's.", "Nothing tests how far the two crystals would react in time, or whether this interface could be grown. Other faces, endings or oxygen contents can give very different values."], "caution": "Some of these results are doubtful; see the notes after them.", "substrate": {"formula": "C", "space_group": "P6_3/mmc", "lattice_lengths_A": [2.456, 2.456, 6.64], "face": "(0001)", "cells_in_the_ending": 1, "outer_planes_before_relaxing": "C₂, C₂ at 3.3 Å", "bare_work_function_eV": 4.3}, "film": {"formula": "MnPt", "space_group": "P4/mmm", "lattice_lengths_A": [2.826, 2.826, 3.649], "face": "(110)", "cells_in_the_ending": 1, "outer_planes_before_relaxing": "MnPt, MnPt at 2.0 Å", "on_the_relaxed_bare_face": "each element's outermost atom lies at a depth of 0.0 Å for Mn and 0.2 Å for Pt", "note": "The lattice lengths are the unstrained crystal's, and the bare levels the strained film's.", "bare_work_function_eV": 4.68}, "fit": "6 cells of MnPt(110) on 16 of C(0001), with [2-2-1] along [10-10], in 83.6 Å² and 200 atoms; the film is strained by −1.1% and −3.4% in the plane and +2.5% along its normal", "values": {"work_of_separation_J_per_m2": 0.48, "shortest_distance_across_A": 3.31, "contact_potential_eV": 0.38}, "standard_errors": {"contact_potential_eV": 0.22}, "definitions": {"work_of_separation_J_per_m2": "The energy to part the interface into two relaxed slabs, with the film still strained.", "shortest_distance_across_A": "The shortest distance between an atom of the substrate and one of the film.", "contact_potential_eV": "The film's work function less the substrate's, on the bare faces that join.", "standard_errors": "Rough allowances for tied endings, a field in a slab, charge in r²SCAN's bands or a semimetal's gap on the k-mesh. They aren't statistical, and leave out the method's own error."}, "search": ["the learned potential PET-MAD, with D3's dispersion, relaxed 32 placings, and has a work of separation of 0.31 J/m² for this one", "C ends, before relaxing and in one cell of its face, in C₂, C₂ at 3.3 Å", "MnPt ends, before relaxing and in one cell of its face, in MnPt, MnPt at 2.0 Å", "MnPt's (110) is (100) on the fcc-like axes that are often used for it", "the potential has no spin, and was given V in place of Mn", "in the search, magnetic MnPt kept its bulk's structure throughout"], "other_endings": [], "bonding": "shortest distance across 3.31 Å (Mn–C, the film's atom first); contacts within 1.17 times their covalent radii and 0.7 Å of both atoms' shortest: none", "magnetism": ["bulk MnPt is antiferromagnetic, with 4.0 µB on Mn, which came lowest from 6 collinear starts in VASP's r²SCAN before it was relaxed, by 72 meV for each magnetic atom; longer and non-collinear orders weren't tried, and the real crystal's may differ", "in our DFT code's spheres, which differ from VASP's, its magnetic atoms nearest the interface have 4.2 µB on Mn, against 4.2 µB on Mn at the bare face; inside the slab they have 4.0 µB on Mn", "MnPt's cells are counted as magnetic ones, and its slab's moments needn't cancel", "with spins started as in the bulk, the joined cell has −0.1 µB, and its parts 0.0"], "moments_of_the_structures_atoms_bohr_magnetons": [-0.0, 0.0, 0.0, -0.0, -0.0, 0.0, 0.0, -0.0, -0.0, 0.0, 0.0, -0.0, -0.0, 0.0, -0.0, 0.0, -0.0, 0.0, 0.0, -0.0, -0.0, 0.0, 0.0, -0.0, -0.0, 0.0, 0.0, -0.0, -0.0, 0.0, -0.0, 0.0, -0.0, 0.0, 0.0, -0.0, -0.0, 0.0, -0.0, 0.0, -0.0, 0.0, 0.0, -0.0, -0.0, 0.0, 0.0, -0.0, -0.0, 0.0, 0.0, -0.0, -0.0, 0.0, 0.0, 0.0, -0.0, 0.0, 0.0, -0.0, -0.0, 0.0, 0.0, -0.0, -0.0, 0.0, 0.0, -0.0, -0.0, 0.0, 0.0, 0.0, -0.0, 0.0, 0.0, -0.0, -0.0, 0.0, -0.0, -0.0, -0.0, 0.0, 0.0, -0.0, -0.0, 0.0, -0.0, -0.0, -0.0, 0.0, 0.0, -0.0, -0.0, 0.0, 0.0, 0.0, -0.0, 0.0, 0.0, -0.0, -0.0, 0.0, -0.0, 0.0, -0.0, 0.0, 0.0, -0.0, -0.0, 0.0, 0.0, 0.0, -0.0, 0.0, 0.0, -0.0, -0.0, 0.0, -0.0, 0.0, -0.0, 0.0, 0.0, -0.0, -0.0, -0.0, 0.0, -0.0, -0.07, -4.16, 3.98, 0.02, -0.03, -3.96, 3.96, 0.03, -0.03, -3.96, 4.17, 0.03, -0.07, -4.16, 3.98, 0.02, -0.03, -3.96, 3.96, 0.03, -0.03, -3.96, 4.17, 0.03, -0.07, -4.16, 3.98, 0.02, -0.03, -3.96, 3.96, 0.03, -0.03, -3.96, 4.17, 0.03, -0.07, -4.16, 3.98, 0.02, -0.03, -3.96, 3.96, 0.03, -0.03, -3.96, 4.17, 0.03, -0.07, -4.16, 3.98, 0.02, -0.03, -3.96, 3.96, 0.03, -0.03, -3.96, 4.17, 0.03, -0.07, -4.16, 3.98, 0.02, -0.03, -3.96, 3.96, 0.03, -0.03, -3.96, 4.18, 0.03], "structure": {"cell_A": [[-7.368, 4.254, 0.0], [-8.596, -6.381, 0.0], [0.0, 0.0, 38.4]], "symbols": "C C C C C C C C C C C C C C C C C C C C C C C C C C C C C C C C C C C C C C C C C C C C C C C C C C C C C C C C C C C C C C C C C C C C C C C C C C C C C C C C C C C C C C C C C C C C C C C C C C C C C C C C C C C C C C C C C C C C C C C C C C C C C C C C Pt Mn Mn Pt Pt Mn Mn Pt Pt Mn Mn Pt Pt Mn Mn Pt Pt Mn Mn Pt Pt Mn Mn Pt Pt Mn Mn Pt Pt Mn Mn Pt Pt Mn Mn Pt Pt Mn Mn Pt Pt Mn Mn Pt Pt Mn Mn Pt Pt Mn Mn Pt Pt Mn Mn Pt Pt Mn Mn Pt Pt Mn Mn Pt Pt Mn Mn Pt Pt Mn Mn Pt", "substrate_atoms": 128, "positions_from_the_learned_potential_A": [[-13.53, -2.13, 7.23], [-13.53, -0.71, 7.23], [-13.51, -2.13, 10.73], [-12.29, -1.42, 10.73], [-13.52, -2.11, 14.2], [-13.51, -0.69, 14.2], [-13.52, -2.11, 17.63], [-12.29, -1.41, 17.63], [-9.84, -4.26, 7.23], [-9.84, -2.84, 7.23], [-9.83, -4.26, 10.73], [-8.6, -3.55, 10.73], [-9.82, -4.24, 14.2], [-9.82, -2.82, 14.2], [-9.83, -4.25, 17.63], [-8.61, -3.54, 17.63], [-11.07, -2.13, 7.23], [-11.07, -0.71, 7.23], [-11.06, -2.13, 10.73], [-9.83, -1.42, 10.73], [-11.05, -2.12, 14.2], [-11.05, -0.7, 14.2], [-11.06, -2.12, 17.63], [-9.84, -1.41, 17.64], [-12.3, -0.0, 7.23], [-4.93, -2.84, 7.23], [-12.29, -0.0, 10.73], [-11.06, 0.71, 10.73], [-12.28, 0.01, 14.2], [-4.91, -2.82, 14.2], [-12.29, 0.0, 17.63], [-11.06, 0.72, 17.63], [-7.39, -4.26, 7.23], [-7.39, -2.84, 7.23], [-7.37, -4.26, 10.73], [-6.15, -3.55, 10.73], [-7.37, -4.24, 14.2], [-7.36, -2.82, 14.2], [-7.38, -4.24, 17.63], [-6.15, -3.54, 17.65], [-8.62, -2.13, 7.23], [-8.62, -0.71, 7.23], [-8.6, -2.13, 10.73], [-7.37, -1.42, 10.73], [-8.59, -2.11, 14.19], [-8.6, -0.7, 14.2], [-8.61, -2.12, 17.64], [-7.39, -1.41, 17.63], [-9.84, -0.0, 7.23], [-9.84, 1.41, 7.23], [-9.83, -0.0, 10.73], [-8.6, 0.71, 10.73], [-9.83, 0.01, 14.2], [-9.83, 1.43, 14.2], [-9.83, 0.01, 17.64], [-8.6, 0.71, 17.64], [-6.16, -2.13, 7.23], [-6.16, -0.71, 7.23], [-6.15, -2.13, 10.73], [-4.92, -1.42, 10.73], [-6.14, -2.11, 14.2], [-6.15, -0.7, 14.2], [-6.16, -2.12, 17.64], [-4.93, -1.41, 17.64], [-7.39, -0.0, 7.23], [-7.39, 1.41, 7.23], [-7.37, -0.0, 10.73], [-6.15, 0.71, 10.73], [-7.37, 0.01, 14.19], [-7.37, 1.43, 14.2], [-7.38, 0.0, 17.62], [-6.15, 0.72, 17.63], [-8.62, 2.12, 7.23], [-1.25, -0.71, 7.23], [-8.6, 2.12, 10.73], [-7.37, 2.83, 10.73], [-8.6, 2.14, 14.19], [-1.23, -0.7, 14.2], [-8.6, 2.13, 17.63], [-7.38, 2.84, 17.63], [-3.7, -2.13, 7.23], [-3.7, -0.71, 7.23], [-3.69, -2.13, 10.73], [-2.46, -1.42, 10.73], [-3.69, -2.11, 14.2], [-3.69, -0.7, 14.2], [-3.7, -2.12, 17.63], [-2.47, -1.41, 17.63], [-4.93, -0.0, 7.23], [-4.93, 1.41, 7.23], [-4.92, -0.0, 10.73], [-3.69, 0.71, 10.73], [-4.92, 0.01, 14.2], [-4.91, 1.43, 14.19], [-4.92, 0.01, 17.63], [-3.69, 0.71, 17.62], [-6.16, 2.12, 7.23], [-6.16, 3.54, 7.23], [-6.15, 2.12, 10.73], [-4.92, 2.83, 10.73], [-6.14, 2.14, 14.19], [-14.74, -2.83, 14.2], [-6.15, 2.13, 17.63], [-13.52, -3.53, 17.63], [-2.48, -0.0, 7.23], [-2.48, 1.41, 7.23], [-2.46, -0.0, 10.73], [-1.23, 0.71, 10.73], [-2.46, 0.02, 14.2], [-11.05, -4.95, 14.2], [-2.47, 0.0, 17.63], [-1.24, 0.71, 17.63], [-3.7, 2.12, 7.23], [-12.3, -2.84, 7.23], [-3.69, 2.12, 10.73], [-11.06, -3.55, 10.73], [-12.28, -4.24, 14.19], [-12.28, -2.82, 14.2], [-12.29, -4.25, 17.63], [-11.06, -3.54, 17.63], [-0.02, -0.0, 7.23], [-8.62, -4.97, 7.23], [-0.01, -0.0, 10.73], [-14.74, -1.42, 10.73], [-8.6, -6.37, 14.2], [-8.6, -4.95, 14.2], [-0.01, 0.0, 17.62], [-14.75, -1.41, 17.62], [-5.96, -3.22, 31.17], [-7.7, -1.27, 31.17], [-5.75, -1.45, 29.12], [-7.9, -3.04, 29.12], [-5.96, -3.22, 27.07], [-7.7, -1.27, 27.07], [-5.75, -1.45, 25.03], [-7.9, -3.04, 25.03], [-5.96, -3.22, 22.98], [-7.7, -1.27, 22.98], [-5.75, -1.45, 20.93], [-7.9, -3.04, 20.93], [-9.85, -2.87, 31.17], [-11.59, -0.92, 31.17], [-9.64, -1.1, 29.12], [-11.79, -2.69, 29.12], [-9.85, -2.87, 27.07], [-11.59, -0.92, 27.07], [-9.64, -1.1, 25.03], [-11.79, -2.69, 25.03], [-9.85, -2.87, 22.98], [-11.59, -0.92, 22.98], [-9.64, -1.1, 20.93], [-11.79, -2.69, 20.93], [-13.74, -2.51, 31.17], [-8.11, -4.82, 31.17], [-13.53, -0.74, 29.12], [-7.09, 4.05, 29.12], [-13.74, -2.51, 27.07], [-8.11, -4.82, 27.07], [-13.53, -0.74, 25.03], [-7.09, 4.05, 25.03], [-13.74, -2.51, 22.98], [-8.11, -4.82, 22.98], [-13.53, -0.74, 20.93], [-7.09, 4.05, 20.93], [-1.66, -0.03, 31.17], [-3.4, 1.92, 31.17], [-10.05, -4.64, 29.12], [-3.61, 0.15, 29.12], [-1.66, -0.03, 27.07], [-3.4, 1.92, 27.07], [-10.05, -4.64, 25.03], [-3.61, 0.15, 25.03], [-1.66, -0.03, 22.98], [-3.4, 1.92, 22.98], [-10.05, -4.64, 20.93], [-3.61, 0.15, 20.93], [-5.55, 0.32, 31.17], [-7.29, 2.27, 31.17], [-5.35, 2.1, 29.12], [-7.49, 0.5, 29.12], [-5.55, 0.32, 27.07], [-7.29, 2.27, 27.07], [-5.35, 2.1, 25.03], [-7.49, 0.5, 25.03], [-5.55, 0.32, 22.98], [-7.29, 2.27, 22.98], [-5.35, 2.1, 20.93], [-7.49, 0.5, 20.93], [-9.44, 0.68, 31.17], [-3.81, -1.63, 31.17], [-9.23, 2.45, 29.12], [-11.38, 0.85, 29.12], [-9.44, 0.68, 27.07], [-3.81, -1.63, 27.07], [-9.23, 2.45, 25.03], [-11.38, 0.85, 25.03], [-9.44, 0.68, 22.98], [-3.81, -1.63, 22.98], [-9.23, 2.45, 20.93], [-11.38, 0.85, 20.93]], "relaxed_positions_A": [[-13.53, -2.13, 7.23], [-13.53, -0.71, 7.23], [-13.51, -2.13, 10.73], [-12.29, -1.42, 10.73], [-13.42, -2.18, 14.1], [-13.42, -0.76, 14.1], [-13.55, -2.1, 17.46], [-12.32, -1.39, 17.47], [-9.84, -4.26, 7.23], [-9.84, -2.84, 7.23], [-9.83, -4.26, 10.73], [-8.6, -3.55, 10.73], [-9.74, -4.31, 14.1], [-9.74, -2.89, 14.1], [-9.87, -4.23, 17.48], [-8.64, -3.52, 17.48], [-11.07, -2.13, 7.23], [-11.07, -0.71, 7.23], [-11.06, -2.13, 10.73], [-9.83, -1.42, 10.73], [-10.97, -2.18, 14.1], [-10.97, -0.76, 14.1], [-11.09, -2.1, 17.48], [-9.86, -1.39, 17.49], [-12.3, -0.0, 7.23], [-4.93, -2.84, 7.23], [-12.29, -0.0, 10.73], [-11.06, 0.71, 10.73], [-12.19, -0.05, 14.1], [-4.83, -2.89, 14.1], [-12.32, 0.03, 17.47], [-11.09, 0.74, 17.48], [-7.39, -4.26, 7.23], [-7.39, -2.84, 7.23], [-7.37, -4.26, 10.73], [-6.15, -3.55, 10.73], [-7.28, -4.3, 14.1], [-7.28, -2.89, 14.1], [-7.41, -4.23, 17.47], [-6.18, -3.52, 17.46], [-8.62, -2.13, 7.23], [-8.62, -0.71, 7.23], [-8.6, -2.13, 10.73], [-7.37, -1.42, 10.73], [-8.51, -2.18, 14.1], [-8.51, -0.76, 14.1], [-8.64, -2.1, 17.48], [-7.41, -1.39, 17.47], [-9.84, -0.0, 7.23], [-9.84, 1.41, 7.23], [-9.83, -0.0, 10.73], [-8.6, 0.71, 10.73], [-9.74, -0.05, 14.1], [-9.74, 1.37, 14.1], [-9.87, 0.03, 17.48], [-8.64, 0.73, 17.48], [-6.16, -2.13, 7.23], [-6.16, -0.71, 7.23], [-6.15, -2.13, 10.73], [-4.92, -1.42, 10.73], [-6.05, -2.18, 14.1], [-6.06, -0.76, 14.1], [-6.18, -2.1, 17.47], [-4.95, -1.39, 17.47], [-7.39, -0.0, 7.23], [-7.39, 1.41, 7.23], [-7.37, -0.0, 10.73], [-6.15, 0.71, 10.73], [-7.28, -0.05, 14.1], [-7.28, 1.36, 14.1], [-7.41, 0.02, 17.47], [-6.18, 0.73, 17.46], [-8.62, 2.12, 7.23], [-1.25, -0.71, 7.23], [-8.6, 2.12, 10.73], [-7.37, 2.83, 10.73], [-8.51, 2.07, 14.1], [-1.14, -0.76, 14.1], [-8.64, 2.15, 17.49], [-7.41, 2.86, 17.48], [-3.7, -2.13, 7.23], [-3.7, -0.71, 7.23], [-3.69, -2.13, 10.73], [-2.46, -1.42, 10.73], [-3.6, -2.18, 14.1], [-3.6, -0.76, 14.1], [-3.73, -2.1, 17.48], [-2.5, -1.39, 17.48], [-4.93, -0.0, 7.23], [-4.93, 1.41, 7.23], [-4.92, -0.0, 10.73], [-3.69, 0.71, 10.73], [-4.83, -0.05, 14.1], [-4.83, 1.36, 14.1], [-4.96, 0.03, 17.46], [-3.73, 0.74, 17.47], [-6.16, 2.12, 7.23], [-6.16, 3.54, 7.23], [-6.15, 2.12, 10.73], [-4.92, 2.83, 10.73], [-6.05, 2.07, 14.1], [-14.65, -2.89, 14.1], [-6.18, 2.15, 17.47], [-13.55, -3.52, 17.47], [-2.48, -0.0, 7.23], [-2.48, 1.41, 7.23], [-2.46, -0.0, 10.73], [-1.23, 0.71, 10.73], [-2.37, -0.05, 14.1], [-10.97, -5.02, 14.1], [-2.5, 0.03, 17.48], [-1.27, 0.73, 17.48], [-3.7, 2.12, 7.23], [-12.3, -2.84, 7.23], [-3.69, 2.12, 10.73], [-11.06, -3.55, 10.73], [-12.2, -4.31, 14.09], [-12.2, -2.89, 14.1], [-12.32, -4.23, 17.47], [-11.09, -3.52, 17.48], [-0.02, -0.0, 7.23], [-8.62, -4.97, 7.23], [-0.01, -0.0, 10.73], [-14.74, -1.42, 10.73], [-8.51, -6.43, 14.1], [-8.51, -5.01, 14.1], [-0.04, 0.02, 17.48], [-14.78, -1.39, 17.47], [-5.96, -3.22, 31.1], [-7.7, -1.27, 31.1], [-5.76, -1.45, 29.06], [-7.9, -3.05, 29.06], [-5.96, -3.22, 27.01], [-7.7, -1.27, 27.01], [-5.75, -1.45, 24.96], [-7.9, -3.05, 24.97], [-5.95, -3.22, 22.93], [-7.7, -1.28, 22.92], [-5.75, -1.44, 20.78], [-7.9, -3.04, 20.98], [-9.85, -2.87, 31.1], [-11.59, -0.92, 31.1], [-9.64, -1.1, 29.06], [-11.79, -2.69, 29.06], [-9.85, -2.87, 27.01], [-11.59, -0.92, 27.01], [-9.65, -1.1, 24.96], [-11.79, -2.69, 24.97], [-9.85, -2.87, 22.93], [-11.59, -0.92, 22.91], [-9.67, -1.12, 20.78], [-11.81, -2.72, 20.98], [-13.74, -2.51, 31.1], [-8.11, -4.82, 31.1], [-13.53, -0.74, 29.06], [-7.09, 4.04, 29.06], [-13.74, -2.51, 27.01], [-8.11, -4.82, 27.01], [-13.53, -0.74, 24.96], [-7.09, 4.04, 24.97], [-13.74, -2.52, 22.93], [-8.1, -4.81, 22.92], [-13.52, -0.73, 20.79], [-7.08, 4.06, 20.98], [-1.66, -0.03, 31.1], [-3.4, 1.92, 31.1], [-10.05, -4.64, 29.06], [-3.61, 0.14, 29.06], [-1.66, -0.03, 27.01], [-3.4, 1.92, 27.01], [-10.05, -4.64, 24.96], [-3.61, 0.14, 24.97], [-1.66, -0.03, 22.93], [-3.41, 1.91, 22.92], [-10.04, -4.63, 20.78], [-3.6, 0.16, 20.98], [-5.55, 0.32, 31.1], [-7.29, 2.27, 31.1], [-5.35, 2.09, 29.06], [-7.5, 0.5, 29.06], [-5.55, 0.32, 27.01], [-7.29, 2.27, 27.01], [-5.35, 2.09, 24.96], [-7.5, 0.5, 24.97], [-5.56, 0.32, 22.93], [-7.29, 2.27, 22.91], [-5.37, 2.08, 20.78], [-7.51, 0.48, 20.98], [-9.44, 0.68, 31.1], [-3.81, -1.63, 31.1], [-9.23, 2.45, 29.06], [-11.38, 0.85, 29.06], [-9.44, 0.68, 27.01], [-3.81, -1.63, 27.01], [-9.23, 2.45, 24.96], [-11.38, 0.85, 24.97], [-9.44, 0.67, 22.93], [-3.8, -1.62, 22.92], [-9.22, 2.46, 20.78], [-11.37, 0.87, 20.98]], "largest_force_eV_per_A": 0.111}, "notes_on_the_results": {"warnings": ["C has few states at its Fermi level, which its faces, strain or doping can therefore move, and it's calculated without spin–orbit coupling. On this k-mesh its slab shows a gap of 0.43 eV, within which that level is unsure, and the standard errors allow half of it."]}, "run_times": ["structure search with the learned potential PET-MAD and D3 (200 atoms): 788 s on 16 vCPUs (Intel Xeon).", "r²SCAN+rVV10 relaxation of a slab in our DFT code, 3 runs (72 to 200 atoms): 105 to 3,256 s each on 16 vCPUs (Intel Xeon).", "r²SCAN+rVV10 single point of a slab in our DFT code (200 atoms): 274 s on 60 vCPUs (Intel Xeon).", "r²SCAN+rVV10 single point of a slab in our DFT code, 2 runs (72 to 128 atoms): 123 to 172 s each on 16 vCPUs (Intel Xeon)."]}